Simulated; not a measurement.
{"material": "ZrO2 with Si on 12.5% of the cation sites, stress-free", "wanted": "its permittivity, stiffness and piezoelectric constants", "series": ["Fluorite oxides with 4 Si on cation sites, in a cell of 32 formula units, stress-free: the host changes", "ZrO2 with n Si on cation sites, in a cell of 32 formula units, stress-free: the number n changes", "ZrO2 with 4 X on cation sites, in a cell of 32 formula units, stress-free: the element X changes", "ZrO2 with 4 Si on cation sites, in a cell of 32 formula units, stress-free: the dopants' arrangement changes"], "method": "Plane-wave PAW DFT in our DFT code, at 0 K, in a neutral periodic cell of 32 formula units, Zr28Si4O64, with a smooth cutoff centred at 570 eV (510 in HSE06). Structures were searched with the learned potential PET-MAD, and relaxed on the forces of r²SCAN+rVV10. The cations are in one fixed quasi-random arrangement. The search for the tetragonal phase leans against forms in which Hf and Zr lose their eighth bond, so such a form can lie lower. The cell's edges are relaxed and its angles held, but for the monoclinic one. Values in r²SCAN, PBEsol, LDA and HSE06 are each relaxed again in that functional, on its own lattice. Gaps are between the last filled and the first empty level on four k-points that include Γ, after a search for lower electronic states. Optical permittivities and Born charges are by perturbation theory, on k-points that our DFT code refines. The ions' harmonic response, the stiffness and the Berry phases are by finite differences on the k-point (¼, ¼, ¼), and in HSE06 on those four points.", "definitions": "Permittivities are relative and at fixed strain, stiffnesses are at fixed field, and piezoelectric constants are the proper ones. All are those of one domain, with no part from moving walls, hopping defects or a change of phase. Axes 1, 2 and 3 are x, y and z, which lie along or near each cell's a, b and c. In the polar phase a is the long axis, and c points along the polarisation as counted from the fluorite structure. The tetragonal phase has a cell like the fluorite's, and its fourfold axis is that of its largest shift, which is usually a. d33f is along c, with the plane across it clamped. A mean is a third of the trace. The effective polar frequency is that at which one vibration with all the Born charges' strength would give the ions' part of the permittivity. The shifts are means along axis 3, for a field or a strain along it, and linearity is tested only there. Coordinations are Hoppe's effective ones.", "known_errors": ["Mean errors of r²SCAN+rVV10 against measurements at room temperature, with marks that were set beforehand: monoclinic and polar fluorites' static permittivity, 17% on 4 values (mark 25%); bulk yttria-stabilised zirconia's static permittivity, 21% on 4 values (mark 20%) and 44% on 1 change with doping, which misses; doped tetragonal and cubic films' static permittivity, 41% on 6 values (mark 25%), which misses; yttria-stabilised zirconia's optical permittivity, 9% on 1 value (mark 10%).", "For HfO2 and its alloys alone, the sizes were off by these amounts: static permittivity −31 to +145% (8 values).", "For ZrO2 and its alloys alone, the sizes were off by these amounts: static permittivity −11 to +27% (6 values); optical permittivity +9% (1 value).", "Laboratories differ by up to about half on these permittivities. Stiffnesses, piezoelectric constants, strained films and uncompensated vacancies weren't checked against measurements.", "Against denser k-meshes, in one or two doped cells, the semilocal permittivities, stiffnesses and e33 moved by 0.2% at most, and the shears' e by under 2%, but the one k-point splits tetragonal HfO2's two equal principal values by up to 6%.", "In 16 polar cells VASP, along our DFT code's patterns of shifts, differed on average by 2.9% in the ions' part of ε33, 3.7% in e33 and 0.6% in C33.", "In 3 doped hafnias, the standard deviation between two or three quasi-random arrangements was 0 to 2% in the monoclinic phase's mean static permittivity, 1 to 5% in the polar one's, 18 to 39% in the tetragonal one's and 7 to 43% in e33.", "In 5 doped zirconias, the standard deviation between two or three quasi-random arrangements was 0 to 1% in the monoclinic phase's mean static permittivity, 1 to 10% in the polar one's, 2 to 7% in the tetragonal one's and 3 to 32% in e33."], "doubts": ["Some of these results are doubtful; see the notes after them."], "phases": {"polar orthorhombic (Pca2₁)": {"not_found": "It relaxed to a structure nearer to the tetragonal phase. It ended 0.32 Å rms from the pure tetragonal phase, with 0 atoms over 0.7 Å from its sites, and 19% of the way to the Pbcn phase."}, "tetragonal (P4₂/nmc)": {"mean_static_permittivity": {"r²SCAN+rVV10": 28.0, "r²SCAN": 28.5, "PBEsol": 30.0, "LDA": 27.3, "HSE06": 27.4}, "static_permittivity's_principal_values": {"r²SCAN+rVV10": [18.6, 31.6, 33.9], "r²SCAN": [18.9, 32.4, 34.3], "PBEsol": [19.7, 33.3, 37.0], "LDA": [19.6, 30.1, 32.2], "HSE06": [18.9, 30.8, 32.6]}, "mean_optical_permittivity": {"r²SCAN+rVV10": 4.83, "r²SCAN": 4.8, "PBEsol": 5.26, "LDA": 5.27, "HSE06": 4.49}, "Hill_bulk_and_shear_moduli_GPa": {"r²SCAN+rVV10": [194, 51]}, "gap_eV": {"r²SCAN+rVV10": 4.44, "r²SCAN": 4.43, "PBEsol": 3.93, "LDA": 3.88, "HSE06": 5.63}, "lattice_constants_A": {"r²SCAN+rVV10": [5.246, 5.048, 5.04], "r²SCAN": [5.268, 5.059, 5.049], "PBEsol": [5.228, 5.04, 5.03], "LDA": [5.156, 5.0, 4.997], "HSE06": [5.253, 5.043, 5.033]}, "share_of_Hf_and_Zr_with_eight_bonds_of_those_that_vacancies_allow": {"r²SCAN+rVV10": 0.5, "r²SCAN": 0.5, "PBEsol": 0.46, "LDA": 0.54, "HSE06": 0.5}, "what_explains_them_in_r²SCAN+rVV10": {"volume_per_cation_site_A3": 33.36, "density_g_per_cm3": 5.74, "by_element": {"Si": {"coordination": 4.2, "bond_A": 1.684, "bader_charge_e": 3.31, "mean_born_charge_e": 3.88, "shift_against_O_pm_per_MV_per_cm": 0.53}, "Zr": {"coordination": 6.4, "bond_A": 2.132, "bader_charge_e": 2.69, "mean_born_charge_e": 5.34, "shift_against_O_pm_per_MV_per_cm": 1.26}, "O": {"coordination": 2.7, "bond_A": 2.016, "bader_charge_e": -1.39, "mean_born_charge_e": -2.58}}, "largest_shear_stress_that_the_held_shape_leaves_GPa": 0.8, "anions'_mean_tetragonal_shift_along_a_b_c_A": [0.36, 0.02, 0.03], "effective_polar_frequency_per_cm": 282, "ions'_part_of_the_permittivity_33": {"linear": 28.7, "between fields of ±1 MV/cm": 28.8}}}, "monoclinic (P2₁/c)": {"mean_static_permittivity": {"r²SCAN+rVV10": 21.7, "r²SCAN": 21.8, "PBEsol": 21.1, "LDA": 19.7, "HSE06": 21.2}, "static_permittivity's_principal_values": {"r²SCAN+rVV10": [17.8, 22.2, 25.1], "r²SCAN": [18.2, 22.1, 24.9], "PBEsol": [17.2, 21.2, 24.9], "LDA": [16.3, 19.9, 22.9], "HSE06": [17.8, 21.3, 24.5]}, "mean_optical_permittivity": {"r²SCAN+rVV10": 4.71, "r²SCAN": 4.68, "PBEsol": 5.13, "LDA": 5.12, "HSE06": 4.37}, "Hill_bulk_and_shear_moduli_GPa": {"r²SCAN+rVV10": [175, 70]}, "gap_eV": {"r²SCAN+rVV10": 4.36, "r²SCAN": 4.33, "PBEsol": 3.58, "LDA": 3.58, "HSE06": 5.49}, "lattice_constants_A": {"r²SCAN+rVV10": [5.347, 5.115, 5.059], "r²SCAN": [5.366, 5.129, 5.074], "PBEsol": [5.328, 5.085, 5.072], "LDA": [5.279, 5.046, 5.036], "HSE06": [5.35, 5.118, 5.064]}, "what_explains_them_in_r²SCAN+rVV10": {"angles_deg": [90.0, 90.0, 96.3], "volume_per_cation_site_A3": 34.38, "density_g_per_cm3": 5.571, "by_element": {"Si": {"coordination": 4.4, "bond_A": 1.705, "bader_charge_e": 3.3, "mean_born_charge_e": 4.03, "shift_against_O_pm_per_MV_per_cm": 0.47}, "Zr": {"coordination": 6.3, "bond_A": 2.122, "bader_charge_e": 2.69, "mean_born_charge_e": 5.28, "shift_against_O_pm_per_MV_per_cm": 0.8}, "O": {"coordination": 2.7, "bond_A": 2.017, "bader_charge_e": -1.38, "mean_born_charge_e": -2.56}}, "largest_shear_stress_that_the_held_shape_leaves_GPa": 0.7, "effective_polar_frequency_per_cm": 326, "ions'_part_of_the_permittivity_33": {"linear": 18.5, "between fields of ±1 MV/cm": 18.5}}}}, "changes": {"from": "ZrO2, stress-free", "the tetragonal phase's mean static permittivity": {"r²SCAN+rVV10": -20.7, "r²SCAN": -28.3, "PBEsol": -21.5, "LDA": -12.9, "HSE06": -24.9, "methods_agree_on_the_sign": "yes"}, "the monoclinic phase's mean static permittivity": {"r²SCAN+rVV10": 1.9, "r²SCAN": 1.7, "PBEsol": 0.5, "LDA": 0.2, "HSE06": 2.0, "methods_agree_on_the_sign": "too close to tell"}}, "r²SCAN+rVV10_structure_of_the_tetragonal_phase": {"cell_A": [[10.491, 0.0, 0.0], [0.0, 10.096, 0.0], [0.0, 0.0, 10.08]], "fractional_positions": {"Si": "0.0049 0.9876 0.9945; 0.2600 0.5189 0.2583; 0.5855 0.4570 0.4727; 0.4823 0.7452 0.7423", "Zr": "0.0190 0.0142 0.4821; 0.0024 0.2309 0.2234; 0.0076 0.2424 0.7472; 0.0061 0.4830 0.9997; 0.0088 0.4969 0.4866; 0.9911 0.7577 0.2508; 0.9990 0.7489 0.7475; 0.2678 0.0171 0.2502; 0.2451 0.9979 0.7533; 0.2663 0.2665 0.0203; 0.2709 0.2710 0.5088; 0.2380 0.5091 0.7493; 0.2456 0.7426 0.0039; 0.2402 0.7535 0.4967; 0.4918 0.9918 0.9935; 0.4950 0.9892 0.5107; 0.5171 0.2534 0.2611; 0.4938 0.2600 0.7572; 0.5018 0.5212 0.9964; 0.5050 0.7390 0.2640; 0.7404 0.9880 0.2563; 0.7575 0.0017 0.7695; 0.7310 0.2535 0.9927; 0.7568 0.2133 0.5111; 0.7669 0.4971 0.2329; 0.7655 0.4898 0.7314; 0.7551 0.7527 0.9945; 0.7548 0.7446 0.5111", "O": "0.1614 0.1284 0.1289; 0.1156 0.1580 0.3784; 0.1549 0.1345 0.6316; 0.0788 0.0807 0.8807; 0.1088 0.3631 0.1152; 0.1956 0.4246 0.3748; 0.1088 0.3754 0.6128; 0.1552 0.3494 0.8666; 0.1693 0.6136 0.1552; 0.0823 0.6600 0.3967; 0.1389 0.6300 0.6291; 0.0905 0.6165 0.8831; 0.0759 0.8697 0.0856; 0.1449 0.8937 0.3499; 0.0848 0.8739 0.6072; 0.1669 0.8388 0.8411; 0.4136 0.1478 0.1253; 0.3635 0.1429 0.3743; 0.4092 0.1383 0.6234; 0.3421 0.1161 0.8815; 0.3496 0.4184 0.1639; 0.4543 0.3775 0.4226; 0.3530 0.3780 0.6610; 0.4169 0.3542 0.9175; 0.4200 0.6756 0.0999; 0.3351 0.6345 0.3470; 0.3760 0.6631 0.6542; 0.3291 0.5868 0.9045; 0.3273 0.9096 0.0887; 0.3996 0.8797 0.3601; 0.3245 0.9120 0.5888; 0.4141 0.8574 0.8435; 0.6641 0.1356 0.1381; 0.6086 0.1158 0.3824; 0.6535 0.0820 0.6223; 0.5953 0.1334 0.8795; 0.6049 0.3815 0.1269; 0.6907 0.3652 0.3799; 0.6137 0.3458 0.6106; 0.6504 0.3955 0.8690; 0.6582 0.6222 0.1044; 0.5906 0.5770 0.3480; 0.6534 0.5730 0.5747; 0.5703 0.6465 0.8374; 0.5820 0.8925 0.1472; 0.6443 0.8594 0.3902; 0.5710 0.8295 0.6353; 0.6573 0.8971 0.9040; 0.9204 0.0835 0.0961; 0.8627 0.1309 0.3555; 0.9031 0.1067 0.6177; 0.8400 0.1620 0.8508; 0.8590 0.3553 0.1048; 0.9371 0.3938 0.3348; 0.8635 0.3587 0.6058; 0.9125 0.3970 0.8472; 0.9107 0.6123 0.1181; 0.8398 0.6347 0.3611; 0.8980 0.6150 0.6151; 0.8370 0.6411 0.8546; 0.8290 0.8444 0.1545; 0.8940 0.8811 0.3936; 0.8322 0.8497 0.6606; 0.9107 0.8940 0.8979"}}, "notes_on_the_results": {"doubts": ["In every method the tetragonal cell has distorted with the cell's own period, and only 46 to 54% of the Hf and Zr that could have eight bonds keep them. That can halve its permittivity.", "In r²SCAN+rVV10, r²SCAN and HSE06 the monoclinic cell lies 25 to 35% of the way from the pure phase to the polar phase or the tetragonal phase, so its permittivity can be far from an undistorted one's.", "Of two searches for the stress-free monoclinic phase, before any neutral vacancy was added, the less distorted cell was kept, which lay 35% of the way to another phase or variant. The other, at 41%, was 3 meV per formula unit lower in r²SCAN+rVV10."]}, "run_times": ["one phase's search with PET-MAD, and its r²SCAN+rVV10 relaxations in our DFT code, 3 runs (96 atoms): 681 to 745 s each on 4 vCPUs (AMD EPYC).", "one phase's search with PET-MAD, and its r²SCAN+rVV10 relaxations in our DFT code, 3 runs (96 atoms): 325 to 881 s each on 8 vCPUs (AMD EPYC).", "r²SCAN+rVV10 relaxations and responses to fields and strains, for 2 phases, in our DFT code (96 atoms): 2,543 s on 8 vCPUs (AMD EPYC).", "the phases relaxed again in r²SCAN, in our DFT code, with steps from PET-MAD (96 atoms): 145 s on 4 vCPUs (AMD EPYC).", "r²SCAN relaxations and responses to fields and strains, for 2 phases, in our DFT code (96 atoms): 942 s on 8 vCPUs (AMD EPYC).", "the phases relaxed again in PBEsol, in our DFT code, with steps from PET-MAD (96 atoms): 136 s on 4 vCPUs (AMD EPYC).", "PBEsol relaxations and responses to fields and strains, for 2 phases, in our DFT code (96 atoms): 659 s on 8 vCPUs (AMD EPYC).", "the phases relaxed again in LDA, in our DFT code, with steps from PET-MAD (96 atoms): 177 s on 4 vCPUs (AMD EPYC).", "LDA relaxations and responses to fields and strains, for 2 phases, in our DFT code (96 atoms): 549 s on 8 vCPUs (AMD EPYC).", "HSE06 relaxations and responses to fields and strains, for 2 phases, in our DFT code (96 atoms): 162 s on one H200."]}